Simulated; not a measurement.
{"formula": "Sr2LaAgTe4", "space_group": "P2/m", "property": "orbital make-up of the electronic states", "method": {"name": "r²SCAN+rVV10, with Löwdin's projections of the states", "program": "our DFT code", "known_error": "In our tests on 61 crystals, our DFT code and VASP agreed within 0.05 eV on a centre and 1 point on a share nine times in ten, but another choice of orbitals often changes a share by 10 to 60% of itself, and typically moves a centre by 0.1 eV, or by 0.3 for an early metal's d and 0.7 for a metal's p."}, "notes": ["Our DFT code projects the states on free atoms' orbitals, made orthogonal by Löwdin's method, and our own script averages over energy, so counts and shares are approximate.", "A shell's centre is the mean energy of the middle 80% of its filled states, over all its element's atoms, and its marks are the means around their 10% and 90% points. Its count includes its share of the bonds, so a formally empty shell has one too.", "Energies are from the valence-band top, and states are counted down to −12 eV, or −17 for La 5d, Te 5s and Te 5p. A shell may have gaps between its marks, so its centre is a mean and needn't be a level. Weight in a distant band can pull a mark far out, and the centre too.", "The shares of the highest filled and the lowest empty state are means over any states that are degenerate with them. Those within 0.3 eV can differ, since a flatter band nearby can outweigh that state.", "The rest of the states lies in shells that aren't named, such as most elements' outer s, or in no orbital, as between the atoms. Most metals' empty p shells aren't projected on, so their neighbours' counts and shares take in part of that weight.", "The empty d shell of Sr is projected on for the shares, and not for the counts.", "The d shells of Sr and La are wide enough to take in part of the neighbours' states, so their weight in the filled states can be too high.", "The f shell of La is empty in the free atom, so its count is mixed in from other states, and its weight in the filled states depends much on the projection.", "These states are calculated without spin–orbit coupling, which would split Te 5p.", "The remaining notes are on the crystal's structure and ground state.", "r²SCAN+rVV10 puts Cu's and Ag's filled d levels too high, so such a compound's gap is typically 0.6 to 1.1 eV too narrow, and can close."], "values": {"filled_shells": {"Ag 4d": {"electrons_per_atom": 10.0, "centre_eV": -3.2, "lower_mark_eV": -3.6, "upper_mark_eV": -1.9}, "La 5d": {"electrons_per_atom": 1.8, "centre_eV": null, "lower_mark_eV": null, "upper_mark_eV": -1.3}, "La 4f": {"electrons_per_atom": 0.2, "centre_eV": -1.38, "lower_mark_eV": -3.6, "upper_mark_eV": -0.5}, "Te 5s": {"electrons_per_atom": 1.8, "centre_eV": -10.35, "lower_mark_eV": -10.8, "upper_mark_eV": -9.8}, "Te 5p": {"electrons_per_atom": 5.0, "centre_eV": -1.95, "lower_mark_eV": -3.3, "upper_mark_eV": -0.6}}, "shares_within_0.3_eV_of_the_valence_band_top_percent": {"Te 5p": 75, "Ag 4d": 12, "Sr 4d": 6, "La 5d": 3, "La 4f": 1, "Te 5s": 1, "the rest": 2}, "shares_within_0.3_eV_of_the_conduction_band_bottom_percent": {"La 5d": 59, "Sr 4d": 31, "Te 5p": 3, "La 4f": 2, "the rest": 4}, "shares_of_the_highest_filled_state_percent": {"Te 5p": 80, "Ag 4d": 13, "Sr 4d": 4, "La 4f": 2, "the rest": 2}, "shares_of_the_lowest_empty_state_percent": {"La 5d": 59, "Sr 4d": 36, "Te 5p": 1, "Ag 4d": 1, "the rest": 3}}, "structure": {"cell": {"a": 7.902, "b": 4.625, "c": 7.989, "beta": 109.94}, "sites": [["Ag", "1a", 0, 0, 0], ["Sr", "1f", 0, 0.5, 0.5], ["Sr", "1g", 0.5, 0, 0.5], ["La", "1e", 0.5, 0.5, 0], ["Te", "2m", 0.2514, 0, 0.7587], ["Te", "2n", 0.2382, 0.5, 0.2306]], "relaxed_in": "r²SCAN+rVV10", "starting_structure": "a calculated one from the Alexandria database"}, "ground_state": {"method": "r²SCAN+rVV10", "program": "our DFT code", "energy_above_hull_meV_per_atom": 107, "magnetic_order": "none"}, "notes_on_the_results": {"notes": ["Part of La 5d lies far down, among the s bands, which pull its lower mark down to −9.1 eV, and can pull its centre too, which comes out at −2.91 eV, so neither is given as a value."]}, "run_times": {"this_property": ["Our DFT code, r²SCAN+rVV10 single point with density of states, 2 runs (8 atoms, 112 k-points, 768-point k-mesh for the density of states): 32 s each on 16 vCPUs (AMD EPYC).", "Of these, the runs added for the analysis of the shells (methods run: r²SCAN+rVV10) used 8.5 vCPU-minutes.", "Of these, the runs added for the analysis of the band edges (methods run: r²SCAN+rVV10) used 8.5 vCPU-minutes.", "A calculation may also rest on runs that weren't added for it."]}}